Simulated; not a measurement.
{"material": "amorphous Ge₁₈Te₅₈Se₂₄", "family": "selector and phase-change alloys", "design": {"base": "Te", "second": "Ge", "second_percent": 18, "third": "Se", "third_percent": 24, "fourth": null, "fourth_percent": 0}, "nominal_atomic_percent": {"Ge": 18.0, "Se": 24.0, "Te": 58.0}, "method": "One cell of this glass, which learned potentials quenched from the melt and DFT then relaxed. One cell's values scatter about the glass's. The melts were cooled under a load, which was chosen to bring six trial glasses near their measured densities. So fast a quench leaves more disorder than a real glass has, and the composition may really crystallise or unmix. VASP then calculated the cells in r²SCAN+rVV10 at one k-point, without spin. A cell counts as relaxed if no force is over 0.15 eV/Å. A learned potential proposes how the ions follow a strain or a field, and directions in which it slides are pinned. That can leave one cell's modulus a fifth too high. The moduli are Voigt's averages, an upper bound. Neighbours are counted within 0.4 Å of the sum of their covalent radii but not across four-membered rings, and their means are over the atoms. The mean bond length averages each kind of bond's median. The formation energy is from the elements' crystals and molecules, whose runs had their own cutoff and k-meshes, with no correction. The electrons' responses are plain r²SCAN's. The spectrum is of independent electrons on a finer mesh, with the empty bands raised by HSE06's shift. Tauc's line is fitted where α is 100,000 to 400,000 per cm. The index is at 1550 nm, from that spectrum alone. The index leaves out the defects' absorption, below the Tauc gap or under 0.25 eV in r²SCAN. A nearly gapless cell's index can be a fifth from the others'.", "check_against_measurements": {"summary": "Against measurements on chalcogenide films and glasses, this method's mean error, and its root-mean-square error in a change, were: density 3% low and 4% (32 cases, and 1 with no value); Young's modulus 14% low and 20% (32 cases); index 7% high and 11% (18 cases); dielectric constant κ 4% high and 24% (8 cases, and 2 with no value); Tauc gap 22% low and 29% (27 cases). Over amorphous materials of all sorts, they were 1% high and 2% for 50 bond lengths, and 1% high and 13% for 53 coordination numbers. Between like materials the Tauc gap did no better than predicting no change. There were too few cases to judge dielectric constant κ. No formation energy or thermal conductivity was compared.", "properties": {"density": {"bar": "met", "least_change_taken_as_resolved": "10%"}, "Young's modulus": {"bar": "missed, with an error in a change of 20%, against a bar of 13% and 44% for predicting no change", "least_change_taken_as_resolved": "22%"}, "refractive index": {"bar": "missed, with an error in a change of 11%, against a bar of 3.5% and 22% for predicting no change", "least_change_taken_as_resolved": "13%"}, "mean bond length": {"bar": "missed, with an error in a change of 2.7% among films, against a bar of 2% and 22% for predicting no change", "least_change_taken_as_resolved": "4%"}, "mean coordination number": {"bar": "missed, with an error in a change of 13% (15% among films), against a bar of 10% and 69% for predicting no change", "least_change_taken_as_resolved": "17%"}}, "failed": {"Tauc gap, between like materials": "an error in a change of 29%, against a bar of 9% and 24% for predicting no change"}}, "atoms_in_the_cell": {"Ge": 18, "Se": 24, "Te": 58}, "density_g_per_cm3": 5.061, "youngs_modulus_gpa": 15.633, "mean_coordination": 2.44, "mean_bond_length_angstrom": 2.608, "formation_energy_ev_per_atom": -0.003, "static_dielectric_constant": 20.418, "refractive_index": 3.697, "tauc_gap_ev": 0.854, "bulk_modulus_gpa": 12.867, "shear_modulus_gpa": 6.024, "electronic_dielectric_constant": 12.063, "hse06_gap_between_levels_at_gamma_ev": 0.983, "failures": [], "structure_from_the_learned_potential": {"cubic_cell_side_angstrom": 15.015, "positions_angstrom": {"Ge": [[1.573, 14.441, 10.306], [7.572, 10.096, 1.495], [13.07, 7.465, 12.959], [0.766, 7.527, 0.255], [9.453, 14.201, 6.473], [12.791, 12.997, 14.562], [13.427, 0.401, 12.008], [7.679, 11.178, 5.864], [11.467, 10.026, 13.003], [2.238, 1.656, 3.789], [5.043, 2.811, 2.826], [7.008, 3.856, 6.018], [9.935, 5.594, 6.508], [4.179, 9.228, 1.769], [5.931, 0.644, 6.014], [11.654, 4.88, 10.979], [13.555, 1.809, 3.697], [0.902, 10.678, 0.68]], "Se": [[14.283, 5.977, 14.341], [14.838, 12.791, 0.806], [9.797, 5.861, 4.104], [13.176, 6.695, 10.75], [12.496, 14.832, 4.369], [3.244, 3.818, 4.001], [14.635, 8.978, 1.758], [10.833, 7.83, 13.663], [5.966, 9.669, 3.225], [7.745, 0.401, 7.589], [14.557, 0.628, 9.945], [5.216, 2.87, 7.178], [13.829, 9.725, 12.803], [9.614, 10.552, 2.596], [9.403, 11.967, 7.314], [2.912, 11.27, 1.839], [11.0, 11.466, 14.816], [9.341, 14.113, 4.112], [4.013, 0.644, 2.511], [1.53, 13.448, 12.499], [0.448, 1.271, 2.304], [9.086, 3.46, 7.11], [13.302, 13.047, 12.229], [2.184, 5.91, 1.247]], "Te": [[11.781, 0.134, 7.064], [12.234, 5.68, 3.273], [6.322, 11.916, 0.005], [7.172, 1.082, 11.613], [5.663, 4.922, 12.803], [12.438, 3.486, 8.912], [11.672, 0.093, 0.483], [1.953, 9.27, 13.645], [5.194, 6.775, 9.147], [0.619, 8.894, 9.287], [7.642, 7.893, 0.131], [7.275, 2.105, 4.04], [14.821, 12.121, 6.197], [3.18, 7.255, 3.143], [12.554, 8.718, 5.113], [3.335, 12.559, 4.799], [5.015, 8.58, 14.375], [5.43, 2.181, 13.367], [10.444, 10.88, 10.734], [3.964, 13.872, 13.198], [1.342, 1.179, 6.219], [1.899, 3.208, 8.985], [5.999, 4.797, 1.343], [9.005, 9.203, 4.715], [8.752, 4.58, 13.303], [6.666, 6.231, 5.09], [3.75, 14.105, 7.107], [1.484, 4.414, 11.497], [4.125, 10.556, 10.799], [11.093, 1.42, 11.332], [1.854, 12.483, 8.614], [5.802, 10.499, 7.565], [3.091, 7.527, 10.784], [0.291, 8.05, 4.962], [11.589, 4.002, 13.441], [6.729, 9.252, 11.072], [3.539, 10.091, 6.06], [8.142, 11.315, 12.345], [0.914, 6.894, 7.377], [12.918, 9.446, 8.703], [12.353, 5.841, 7.409], [10.434, 14.372, 9.671], [9.182, 0.141, 13.656], [7.382, 14.398, 0.631], [9.11, 5.19, 10.396], [8.545, 3.786, 1.152], [1.832, 2.27, 13.148], [12.903, 11.337, 4.282], [3.538, 1.131, 9.832], [6.958, 13.136, 4.233], [9.546, 8.007, 10.12], [14.493, 3.232, 5.66], [14.329, 1.613, 14.122], [5.21, 13.229, 10.845], [5.739, 4.212, 10.031], [8.174, 7.38, 7.382], [13.014, 12.15, 8.266], [12.044, 3.217, 2.065]]}}, "structure_relaxed_by_dft": {"cubic_cell_side_angstrom": 15.152, "positions_angstrom": {"Ge": [[1.634, 14.548, 10.482], [7.693, 10.112, 1.587], [13.317, 7.629, 12.845], [0.861, 7.635, 0.109], [9.279, 14.402, 6.679], [13.306, 13.107, 14.811], [13.682, 0.424, 12.176], [7.628, 11.331, 5.956], [11.881, 10.266, 13.17], [2.141, 1.493, 3.782], [4.881, 2.71, 2.7], [6.871, 3.896, 5.947], [9.866, 5.637, 6.3], [4.293, 9.237, 1.943], [5.723, 0.685, 6.074], [11.574, 5.27, 10.981], [13.577, 1.695, 3.872], [1.151, 10.809, 0.675]], "Se": [[14.506, 6.129, 14.257], [0.263, 12.99, 0.842], [9.852, 5.954, 3.895], [13.35, 6.809, 10.625], [12.446, 14.9, 4.631], [3.063, 3.719, 3.847], [14.893, 9.133, 1.602], [11.12, 8.025, 13.642], [6.148, 9.575, 3.378], [7.557, 0.576, 7.655], [14.694, 0.452, 10.025], [5.066, 2.978, 7.111], [14.187, 9.819, 12.598], [9.655, 10.903, 2.632], [8.987, 12.228, 7.698], [3.12, 11.325, 1.919], [11.889, 11.295, 0.163], [9.267, 14.187, 4.317], [3.885, 0.534, 2.385], [1.792, 13.5, 12.651], [0.251, 1.027, 2.437], [8.956, 3.567, 7.03], [13.793, 13.199, 12.462], [2.239, 6.018, 1.183]], "Te": [[11.643, 0.078, 7.322], [12.278, 5.624, 3.204], [6.362, 11.899, 0.119], [7.372, 1.056, 11.784], [5.71, 4.85, 12.932], [12.02, 3.496, 9.129], [11.998, 0.044, 0.369], [2.189, 9.412, 13.789], [5.251, 6.909, 9.37], [1.268, 8.83, 8.887], [7.848, 7.869, 0.318], [7.092, 2.088, 4.008], [14.904, 12.154, 6.622], [2.976, 7.376, 3.216], [12.535, 9.031, 5.248], [3.022, 12.605, 4.869], [5.103, 8.501, 14.715], [5.358, 2.042, 13.345], [10.814, 11.799, 11.298], [4.269, 13.969, 13.213], [1.364, 1.069, 6.276], [1.928, 3.188, 9.25], [5.965, 4.73, 1.334], [9.12, 9.49, 4.76], [8.659, 4.785, 13.254], [6.536, 6.301, 4.968], [3.679, 13.994, 7.193], [1.704, 4.373, 11.813], [5.053, 10.581, 10.985], [11.327, 1.564, 11.622], [1.96, 12.44, 8.953], [5.619, 10.481, 7.409], [2.693, 7.277, 10.588], [0.184, 8.17, 4.833], [11.679, 4.406, 13.425], [7.494, 9.364, 12.008], [3.457, 10.0, 5.795], [8.613, 11.771, 13.005], [0.758, 6.742, 7.084], [12.531, 9.087, 8.195], [12.273, 5.682, 7.26], [10.199, 14.84, 9.95], [9.27, 15.117, 13.945], [7.434, 14.403, 0.73], [9.187, 6.16, 10.244], [8.398, 3.601, 0.732], [1.992, 2.145, 13.35], [12.905, 11.751, 4.636], [3.555, 1.121, 9.906], [6.867, 13.252, 4.353], [9.65, 8.969, 10.073], [14.695, 3.132, 5.744], [14.571, 1.6, 14.313], [5.72, 13.231, 10.952], [5.686, 4.329, 10.13], [8.02, 7.428, 7.064], [12.86, 11.809, 8.451], [12.145, 3.11, 2.159]]}}, "run_times": ["melt and quench on a learned NEP in LAMMPS, and an anneal on PET-MAD-S 1.6, 6 runs (100 atoms): 1,088 to 1,328 s each on 4 vCPUs (AMD EPYC).", "r²SCAN+rVV10 relaxation in VASP, 6 runs (100 atoms): 1,468 to 2,317 s each on 16 vCPUs (AMD EPYC, Intel Xeon).", "r²SCAN response to a field in VASP, with no result: 152 s on 16 vCPUs (AMD EPYC).", "r²SCAN+rVV10 elastic constants in VASP, 6 runs (100 atoms): 778 to 1,574 s each on 16 vCPUs (AMD EPYC, Intel Xeon).", "HSE06 levels in VASP, 4 runs (100 atoms): 214 to 280 s each on 16 vCPUs (AMD EPYC, Intel Xeon).", "r²SCAN optical spectrum in VASP, 4 runs (100 atoms): 811 to 1,028 s each on 16 vCPUs (AMD EPYC).", "r²SCAN response to a field in VASP, 3 runs (100 atoms): 2,574 to 4,376 s each on 16 vCPUs (AMD EPYC, Intel Xeon).", "r²SCAN+rVV10 force constants in VASP, 3 runs (100 atoms): 531 to 801 s each on 16 vCPUs (AMD EPYC, Intel Xeon)."]}